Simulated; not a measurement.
{"formula": "Ba3Ti2S7", "space_group": "I4/mmm", "property": "electric field gradients and quadrupole couplings", "method": {"name": "r²SCAN", "program": "dft", "known_error": "In our tests on 74 crystals, 83 quadrupole couplings of various elements lay typically 10% from the measured ones, and within 25% four times in five, though small ones can be far off."}, "notes": ["The gradients are for atoms at rest. Vzz is the tensor's principal value of largest size. A coupling is the size of eQVzz/h, for the isotope's tabulated quadrupole moment Q (Stone, IAEA, INDC(NDS)-0833, 2021). A site's number counts its element's sites in the structure's order."], "caution": "The crystal's structure or ground state is in some doubt; see the notes after the results.", "structure": {"cell": {"a": 4.796, "c": 25.34}, "sites": [["Ba", "2a", 0, 0, 0], ["Ba", "4e", 0, 0, 0.1812], ["Ti", "4e", 0, 0, 0.4015], ["S", "2b", 0, 0, 0.5], ["S", "4e", 0, 0, 0.3058], ["S", "8g", 0, 0.5, 0.0951]], "relaxed_in": "r²SCAN", "starting_structure": "a calculated one from the Alexandria database"}, "values": {"sites": {"Ba1": {"Vzz_1e21_V_per_m2": 2.01, "asymmetry": 0.0, "isotope": "137Ba", "quadrupole_coupling_size_MHz": 11.5, "highest_NQR_line_MHz": 5.74}, "Ba2": {"Vzz_1e21_V_per_m2": -2.64, "asymmetry": 0.0, "isotope": "137Ba", "quadrupole_coupling_size_MHz": 15.1, "highest_NQR_line_MHz": 7.53}, "Ti": {"Vzz_1e21_V_per_m2": -0.46, "asymmetry": 0.0, "Vzz_axis": "along c (towards a neighbouring S)", "isotope": "49Ti", "quadrupole_coupling_size_MHz": 2.74, "highest_NQR_line_MHz": 0.587}, "S1": {"Vzz_1e21_V_per_m2": 5.48, "asymmetry": 0.0, "isotope": "33S", "quadrupole_coupling_size_MHz": 9.19, "highest_NQR_line_MHz": 4.59}, "S2": {"Vzz_1e21_V_per_m2": 2.14, "asymmetry": 0.0, "isotope": "33S", "quadrupole_coupling_size_MHz": 3.58, "highest_NQR_line_MHz": 1.79}, "S3": {"Vzz_1e21_V_per_m2": 4.25, "asymmetry": 0.23, "isotope": "33S", "quadrupole_coupling_size_MHz": 7.14, "highest_NQR_line_MHz": 3.6}}}, "ground_state": {"method": "r²SCAN", "program": "dft", "energy_above_hull_meV_per_atom": 38, "magnetic_order": "none"}, "notes_on_the_results": {"notes": ["The remaining notes are on the crystal's structure and ground state.", "In r²SCAN, a gap as narrow as this crystal's is often half the real one, or less."]}, "run_times": {"this_property": ["r²SCAN single point with electric field gradients (12 atoms, 128 k-points): 12 s on 4 vCPUs (AMD EPYC)."]}}